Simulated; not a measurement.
{"formula": "ZnInAlS4", "space_group": "I-4", "property": "electronic permittivity and Born charges", "method": {"name": "HSE06 perturbation theory, with the ions held, on the structure from r²SCAN", "program": "dft", "known_error": "In our tests of HSE06 on 19 crystals without moments, the electronic permittivity was typically 2% from the measured one, and at worst 35% too low."}, "notes": ["The indices and the reflectance, at normal incidence, hold well below the gap and above the vibrations, and the polarisability is by Clausius and Mossotti's relation. A single permittivity is a mean over directions, and the single index and the reflectance follow from the mean electronic permittivity. The principal indices are listed lowest first, and the birefringence is their spread.", "Tensors have x along a and y in the plane of a and b, and a Born tensor is that of the atom at its site's listed position, with a row for each direction of the field.", "The structure's stability wasn't tested in HSE06.", "The remaining notes are on the crystal's structure and ground state.", "The gap in r²SCAN is typically 20 to 30% too narrow, by our tests."], "caution": "Some of these results are doubtful; see the notes after them.", "values": {"electronic_permittivity": 4.94, "refractive_index": 2.22, "principal_refractive_indices": [2.201, 2.234, 2.234], "birefringence": 0.033, "reflectance_below_the_gap": 0.144, "electronic_polarisability_Å3_per_formula_unit": 21.3, "electronic_permittivity_tensor": [[4.99, 0, 0], [0, 4.99, 0], [0, 0, 4.84]], "born_charges_e": [{"site": "Zn", "mean": 2.02, "tensor": [[1.79, -0.12, 0], [0.12, 1.79, 0], [0, 0, 2.48]]}, {"site": "In", "mean": 2.84, "tensor": [[3.05, 0.28, 0], [-0.28, 3.05, 0], [0, 0, 2.4]]}, {"site": "Al", "mean": 2.54, "tensor": [[2.75, -0.39, 0], [0.39, 2.75, 0], [0, 0, 2.1]]}, {"site": "S", "mean": -1.85, "tensor": [[-1.93, 0.56, 0.46], [0.45, -1.87, 0.25], [0.31, 0.27, -1.75]]}]}, "structure": {"cell": {"a": 5.389, "c": 10.817}, "sites": [["Zn", "2a", 0, 0, 0], ["In", "2c", 0, 0.5, 0.25], ["Al", "2d", 0, 0.5, 0.75], ["S", "8g", 0.2275, 0.2624, 0.6196]], "relaxed_in": "r²SCAN", "starting_structure": "a calculated one from the Alexandria database"}, "ground_state": {"method": "r²SCAN", "program": "dft", "energy_above_hull_meV_per_atom": 9, "magnetic_order": "none"}, "notes_on_the_results": {"notes": ["Those differ slightly, which adds to the error of any difference between the runs, and can by itself fail a check.", "The field's k-mesh was a little too coarse. So HSE06's response is corrected by two thirds of the change that r²SCAN shows from that mesh to a converged one, since HSE06's electronic permittivity changed by about that share in our tests. Uncorrected, the mean electronic permittivity is 4.83."]}, "run_times": {"this_property": ["HSE06 single point (7 atoms, 32 k-points): 17 s on 16 vCPUs (Intel Xeon).", "HSE06 DFPT permittivity and Born charges with their ground state (7 atoms, 32 k-points): 5.6 min on 16 vCPUs (Intel Xeon).", "r²SCAN DFPT permittivity and Born charges with their ground state (7 atoms, 32 k-points): 43 s on 4 vCPUs (Intel Xeon).", "r²SCAN DFPT permittivity and Born charges with their ground state (7 atoms, 5×5×5 k-mesh, further k-points of its own for the field's response): 21 s on 16 vCPUs (Intel Xeon).", "Together these used 1.7 vCPU-hours."]}}